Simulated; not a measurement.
{"formula": "CsGd2Cu3S5", "space_group": "Cmcm", "property": "relaxed structure and formation energy", "method": {"name": "r²SCAN", "program": "dft", "known_error": "On compounds other than oxides and halides in our tests, it missed measured formation enthalpies by 0.06 eV per atom and volumes by 1.6% on average. Its competing phases and elements may have used any of our builds. Put on one zero, their energies agreed within 0.13 meV per atom in nine of ten, but about one magnetic run in fifty ended in another state."}, "notes": ["A learned potential took the relaxation's first steps, and DFT finished it. No distortion of lower symmetry was looked for, except any that an order of spins or orbitals brings, so the crystal may be unstable against one.", "The hull is built from a list of measured and predicted phases of these elements, in the same method. Most of those were relaxed by a learned potential and then loosely by DFT, which in a few left the potential's cell as it was.", "In our tests the cohesive energies of 22 transition metals missed by 0.4 eV per atom on average, and a compound carries its elements' errors in proportion.", "A label such as Cu1 counts that element's sites, in the structure's order.", "Our list of phases has no other structure of this formula, so none was compared.", "Its gap is called direct or indirect in the zone of the magnetic cell, which is twice as large as the crystal's primitive cell and folds its bands.", "The gap in r²SCAN is typically 20 to 30% too narrow, by our tests.", "r²SCAN can choose the wrong magnetic order, or give one to a crystal that really has none."], "structure": {"cell": {"a": 3.98, "b": 14.059, "c": 17.032}, "sites": [["Cs", "4c", 0, 0.0627, 0.25], ["Gd", "8f", 0, 0.1924, 0.5913], ["Cu", "4c", 0, 0.34, 0.25], ["Cu", "8f", 0, 0.4167, 0.5352], ["S", "4c", 0, 0.7713, 0.25], ["S", "8f", 0, 0.1667, 0.0678], ["S", "8f", 0, 0.4391, 0.1065]], "relaxed_in": "r²SCAN", "before_relaxation": {"source": "a calculated one from the Open Quantum Materials Database", "space_group": "Cmcm", "cell": {"a": 3.985, "b": 14.091, "c": 16.907}, "sites": [["Cs", "4c", 0, 0.0634, 0.25], ["Gd", "8f", 0, 0.1921, 0.5913], ["Cu", "4c", 0, 0.3422, 0.25], ["Cu", "8f", 0, 0.4158, 0.5356], ["S", "4c", 0, 0.7689, 0.25], ["S", "8f", 0, 0.1674, 0.0692], ["S", "8f", 0, 0.4392, 0.1082]]}}, "values": {"formation_energy_eV_per_atom": -1.426, "energy_above_hull_meV_per_atom": 6, "cohesive_energy_eV_per_atom": 4.62, "band_gap_eV": 1.74, "gap_is_direct": true, "least_direct_gap_eV": 1.74, "density_g_per_cm3": 5.56, "volume_Å3_per_atom": 21.66, "magnetic_order": "antiferromagnetic", "kind_of_order_is_decided_in_this_method": true, "net_moment_μB_per_formula_unit": 0.0, "dimensions_of_bonding": 3, "is_polar": false, "nearest_neighbours_Å": {"Cu–S": 2.21, "Gd–S": 2.73, "Cs–S": 3.43}, "neighbours": {"Cs": "8 S (2 at 3.43, 2 at 3.54 and 4 at 3.60 Å) [1 more S at 4.10 Å]", "Gd": "6 S (3 at 2.73, 1 at 2.75 and 2 at 2.84 Å) and 5 Cu (1 at 3.30, 2 at 3.31 and 2 at 3.39 Å) [GdS₆ octahedron, angles 87 to 94°]", "Cu1": "4 S (2 at 2.21 and 2 at 2.81 Å, the nearest two 128° apart) [CuS₄, with angles of 102, 121 and 128°]", "Cu2": "4 S (1 at 2.36, 2 at 2.38 and 1 at 2.43 Å), 1 Cu at 2.63 Å and 3 Gd (1 at 3.30 and 2 at 3.31 Å) [CuS₄ tetrahedron, angles 107 to 114°]", "S1": "2 Cu at 2.21 Å (128° apart), 2 Gd at 2.75 Å and 2 Cs at 3.54 Å", "S2": "2 Cu at 2.38 Å (114° apart), 3 Gd (1 at 2.73 and 2 at 2.84 Å) and 1 Cs at 3.43 Å", "S3": "3 Cu (1 at 2.36, 1 at 2.43 and 1 at 2.81 Å, the nearest two 67° apart), 2 Gd at 2.73 Å and 2 Cs at 3.60 Å"}, "shortest_distances_of_other_pairs_Å": {"Cs–Cu": 3.71, "Cs–Cs": 3.98, "Gd–Gd": 3.98}, "lowest_mixture_of_other_formulas": [{"formula": "GdCuS2", "space_group": "P2_1/c", "share_of_atoms": 0.364, "formation_energy_eV_per_atom": -1.59, "structure_is_from": "the Materials Project"}, {"formula": "CsGd2CuS4", "space_group": "Cmcm", "share_of_atoms": 0.364, "formation_energy_eV_per_atom": -1.879, "structure_is_from": "OQMD"}, {"formula": "CsCu3S2", "space_group": "P-3m1", "share_of_atoms": 0.273, "formation_energy_eV_per_atom": -0.623, "structure_is_from": "the Materials Project"}], "energy_above_that_mixture_meV_per_atom": 6}, "notes_on_the_results": {"notes": ["Through its 6 S, Gd shares edges with 4 Gd and 5 Cu, and corners with 1 Gd (Gd–S–Gd 159°) and 4 Cu. Through its 4 S, Cu1 shares edges with 4 Gd, and corners with 6 Cu (Cu–S–Cu 128 to 151°). Through its 4 S, Cu2 shares edges with 3 Gd and 1 Cu, and corners with 4 Gd and 4 Cu (Cu–S–Cu 114 to 151°). That count leaves out Cs.", "The formation energy is relative to bcc Cs, ferromagnetic hcp Gd, fcc Cu and orthorhombic S₈.", "The relaxed crystal is itself among the listed phases, one built by analogy with a form of CsEr₂Cu₃S₅."]}, "run_times": {"relaxation_and_ground_state": ["The learned potential PET-OMat, first guess at the structure, which DFT may not use (22 atoms): 7 s on 4 vCPUs (AMD EPYC).", "r²SCAN single point, 7 runs (22 atoms, spin-polarised): from 26 s (20 k-points, light settings) to 93 s (24 k-points) on 4 vCPUs (Intel Xeon), summing to 5.3 min.", "r²SCAN single point, 11 runs (spin-polarised): from 18 s (44 atoms, 10 k-points, light settings) to 69 s (44 atoms, 48 k-points) on 16 vCPUs (Intel Xeon), summing to 7.0 min.", "r²SCAN relaxation (22 atoms, 24 k-points, spin-polarised, 5 steps): 29 s on 16 vCPUs (Intel Xeon).", "r²SCAN single point with band energies, 3 runs (44 atoms, 48 k-points, spin-polarised): from 2.0 min (bands at 32 k-points) to 3.7 min (bands at 10 k-points) on 16 vCPUs (Intel Xeon), summing to 8.4 min.", "Together these used 4.6 vCPU-hours."]}}